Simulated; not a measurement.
{"formula": "Ir2VGa", "space_group": "P4/mmm", "property": "Bader charges", "method": {"name": "r²SCAN, with Bader's analysis of the density", "program": "our DFT code", "known_error": "In our tests on over 100 crystals, our DFT code's and VASP's mean charges of an element differed by 0.01 e in the median, and by about 0.3 e at most, in perchlorates, where our DFT code's match a calculation with all the electrons."}, "notes": ["A Bader charge is not an oxidation state: in a salt it's usually smaller, and in an alloy it also counts how the atoms share the space.", "Our own script averages the atoms' charges, and gives any maximum of the density on a bond between two like atoms of a non-metal or metalloid to those atoms.", "Electrons between the atoms, as in an electride, count as an atom's unless the density has a maximum there.", "The values leave out spin–orbit coupling.", "The remaining notes are on the crystal's structure and ground state.", "r²SCAN can give a metal moments that are too large, or that the real one lacks, and can choose the wrong order."], "caution": "The crystal's structure or ground state is in some doubt; see the notes after the results.", "structure": {"cell": {"a": 2.822, "c": 6.927}, "sites": [["Ir", "2g", 0, 0, 0.2513], ["V", "1c", 0.5, 0.5, 0], ["Ga", "1d", 0.5, 0.5, 0.5]], "relaxed_in": "r²SCAN", "starting_structure": "a calculated one from the Alexandria database"}, "values": {"mean_charges_e": {"Ir": -1.03, "V": 1.28, "Ga": 0.77}, "mean_basin_volumes_Å3": {"Ir": 18.1, "V": 9.0, "Ga": 10.1}}, "ground_state": {"method": "r²SCAN", "program": "our DFT code", "energy_above_hull_meV_per_atom": 7, "magnetic_order": "antiferromagnetic"}, "notes_on_the_results": {"notes": ["The remaining notes are on the crystal's structure and ground state.", "In its magnetic order, a distortion shifts atoms by up to 0.03 Å, which is averaged out in the structure that is given."]}, "run_times": {"this_property": ["Our DFT code, r²SCAN single point with Bader charges (16 atoms, 1,152 k-points, spin-polarised): 88 s on 16 vCPUs (AMD EPYC)."]}}